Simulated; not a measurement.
{"formula": "BaSb2B2O7", "space_group": "R32", "property": "point defect", "of": {"defect": "B vacancy"}, "method": {"name": "r²SCAN supercell at one k-point, searched from several starting structures in PBEsol, corrected for its size, and set against HSE06's band edges", "program": "VASP 6.6.1, with our DFT code for the band edges and the permittivity, and pydefect 0.10.1 for the correction"}, "notes": ["Charges from +3 to −3 were calculated, in a supercell of 72 atoms whose images lie 10.2 Å apart. There, at one mean-value k-point, away from Γ, VASP relaxed 43 defect structures with PBEsol, and then, with r²SCAN, the best at each charge that the defect held. A relaxation stops, often at its first step in the second functional, once it is predicted to gain under 4 meV more in the first or 8 meV in the second, and that gain is counted. One that runs out of steps may have up to 50 meV left. The size correction (after Kumagai and Oba) uses a static permittivity of 12.1 to 14.1 by axis.", "Only the nearest neighbours are listed, so longer bonds may be left out.", "The remaining notes are on the crystal's structure and ground state.", "The gap in r²SCAN is typically 20 to 30% too narrow, by our tests."], "caution": "Some of these results are doubtful; see the notes after them.", "values": {"stable_charges": null, "transition_levels": null, "formation_energy_with_fermi_level_at_valence_band_top_eV": null, "formation_energy_with_fermi_level_in_mid_gap_eV": null}, "structure": {"cell": {"a": 5.102, "c": 22.035}, "sites": [["Ba", "3a", 0, 0, 0], ["Sb", "6c", 0, 0, 0.209], ["B", "6c", 0, 0, 0.4337], ["O", "3b", 0, 0, 0.5], ["O", "18f", 0.0282, 0.5672, 0.0749]], "relaxed_in": "r²SCAN", "starting_structure": "a calculated one, made by putting other elements into a structure from the Materials Project or the Crystallography Open Database and relaxing it with the learned potential PET-OMat"}, "ground_state": {"method": "r²SCAN", "program": "our DFT code", "energy_above_hull_meV_per_atom": 8, "magnetic_order": "none"}, "notes_on_the_results": {"notes": ["The band edges are HSE06's, by our DFT code, 3.6 eV apart. Aligned by the mean electrostatic potential, HSE06's valence-band top lies 0.48 eV below r²SCAN's, and its conduction-band bottom 0.18 eV above r²SCAN's, whose gap is 2.93 eV with the supercell's settings. These values leave out spin–orbit coupling, which hardly changes the ground state's gap. Unless it is said below, a deep level stays put while those edges move, so its depth changes by that edge's shift.", "The defect's levels aren't settled, since at a charge of +3 the whole cell rearranged. Started from the same rearrangement, the perfect supercell gains nothing that matters in PBEsol, so the rearrangement is the defect's own, and reaches too far for this cell.", "The study goes on without counting those runs of the defect, so none of the numbers below is settled. As the Fermi level rises through the gap, the defect's charge goes from +3 to +1, then −1, then −3. (+3/+1) isn't settled: at a charge of +2, its electron might trap itself in so polar a crystal, and no distortion that would trap it was calculated. Whatever that state's energy, the charges +3 and +1 cross 0.06 eV above the valence-band top and 3.53 eV below the conduction-band bottom. The charge of +1 may not be stable at all, since the state at a charge of +2 may lie lower. (+1/−1) isn't settled: at a charge of 0, its hole might trap itself in so polar a crystal, and no distortion that would trap it was calculated. Whatever that state's energy, the charges +1 and −1 cross 1.43 eV above the valence-band top and 2.16 eV below the conduction-band bottom, so the acceptor level is at least that deep. The charge of +1 may not be stable at all, since the state at a charge of 0 may lie lower. (−1/−3) lies 2.56 eV above the valence-band top and 1.03 eV below the conduction-band bottom. It takes more than one electron at once (negative U), and there the charge −2 lies 0.45 eV higher with its hole self-trapped (and its self-interaction taken out).", "At a charge of −3, its 4 nearest O (at first 1.48 Å away) move by 0.4 to 0.6 Å outwards. At a charge of −1, one O atom nearby moves 2.8 Å away from the site, and then has 1 Sb at 1.87 Å. At a charge of +1, one O atom nearby moves 2.6 Å away from the site, and then has 1 Sb at 1.89 Å, while one other O atom moves 2.0 Å. At a charge of +3, one O atom nearby moves 2.1 Å, and then has 1 Sb at 1.89 Å, while one other O atom moves 1.7 Å towards the site, and 3 atoms have between them formed 2 O–O bonds of 1.42 to 1.47 Å.", "Formation energy, not settled: 4.63 eV with the Fermi level in mid-gap (3.46 eV at the valence-band top and 0.78 eV at the conduction-band bottom), under the conditions of growth that favour the defect most, with a chemical potential, counted from the element at 0 K, of −3.19 eV for B, in equilibrium with solid Sb₂O₃ from the Materials Project, solid BaB₄O₇ from the Materials Project, solid BaSbO(BO₃) (structure by analogy) and solid BaSb₂O₆ from the Materials Project. Under the conditions that favour it least, it costs 0.03 eV more. These energies put the crystal 8 meV per atom above its competing phases of other formulas, which is within the functional's error, so it is taken as level with them, which narrows the chemical potentials' range or fixes them.", "At a charge of −2 the defect can capture an electron from the conduction-band bottom, which frees 1.48 eV. Its luminescence isn't settled, since its levels aren't, so these numbers are only for information. The atoms then move, by 4.7 amu^½ Å in mass-weighted distance, and give 1.06 eV to phonons, so the emission peaks at 0.42 eV. Of that relaxation, 0.34 eV is the correction for the cell's size, mostly for the ions' polarisation beyond it. The motion and its forces are only those within the cell. By the forces that set off that motion, the phonons' mean energy is 60 meV, and so the Huang–Rhys factor is 18. That makes the band 0.60 eV wide at half its height in the cold, and 0.66 eV at 300 K. The two states' parabolas cross 0.04 eV up, which is the classical barrier to capture without light. Any error in HSE06's gap passes into these energies. This capture is at the level (−2/−3), 2.11 eV above the valence-band top and 1.48 eV below the conduction-band bottom. That isn't among the levels above, since the state at a charge of −2 misses being stable by 0.45 eV where it comes nearest. In that state the hole traps itself. It is shared by two O, which close from 2.88 to 2.42 Å and hold 53% and 32% of its orbital.", "At a charge of +3 at least one starting structure didn't settle, or rearranged the whole cell, and is left out. At a charge of −1 or above, the vacancy's holes can bond the anions around it in many ways. So further starting structures brought those anions together, or moved one towards the empty site. The most promising new structures, if any, were also relaxed in r²SCAN, and count where it finds them clearly lower. A still lower one isn't ruled out.", "These further numbers aren't settled. States at a charge of +2 and 0 aren't counted, since this method can't put a further, loosely held hole on the same footing as the trapped first one. If they are counted, then by r²SCAN's own states, at +3, +2, +1, 0, −1, −2 and −3, without the trapped one, (+3/+2) lies 0.46 eV inside the valence band, (+2/+1) lies 0.57 eV above the valence-band top and the metastable (0/−1) lies 1.35 eV above the valence-band top."], "on_the_method": {"known_error": "This sort of defect wasn't checked systematically, but donors' levels deeper than 0.1 eV were 0.4 eV from measured ones on average, and anion vacancies' 0.6 eV; formation energies were 0.5 eV off for Schottky and Frenkel pairs, nearly all in halides, and a like calculation of neutral oxygen vacancies was 0.8 eV off."}}, "run_times": {"this_property": ["Our DFT code, r²SCAN single point (12 atoms, 64 k-points): 6 s on 4 vCPUs (AMD EPYC).", "Our DFT code, HSE06 single point with band energies (12 atoms, 64 k-points, bands at 4 k-points): 79 s on 16 vCPUs (Intel Xeon).", "Our DFT code, r²SCAN single point with band energies (12 atoms, 108 k-points, bands at 4 k-points): 10 s on 4 vCPUs (Intel Xeon).", "Our DFT code, r²SCAN DFPT Γ-point phonons, permittivity and Born charges with their ground state (12 atoms, 64 k-points, further k-points of its own for the field's response): 96 s on 4 vCPUs (Intel Xeon Platinum 8175M).", "Our DFT code, r²SCAN DFPT Γ-point phonons with their ground state (12 atoms, 196 k-points): 26 s on 16 vCPUs (Intel Xeon).", "pydefect, finite-size charge corrections, 61 runs: 1 to 5 s each on 4 vCPUs, summing to 2.4 min.", "Its runs, timed or not, include those on the perfect crystal, and any on an element, but not those behind its hull of competing phases."]}}